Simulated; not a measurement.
{"material": "NiSb on ZnTe(001)", "family": "semiconductors under one contact", "design": {"semiconductor": "ZnTe", "face": "(001)", "contact": "NiSb"}, "name": "NiSb on ZnTe(001)", "semiconductor": "ZnTe", "semiconductor_face": "(001)", "contact": "NiSb", "contact_structure": "NiAs type", "contact_space_group": "P6_3/mmc", "spin": "none, so any magnetic order is left out", "terminating_element": null, "segregated_element": null, "method": "Periodic cells of alternating semiconductor and contact, each with two interfaces and its own orientation of the contact, which takes the strain. The learned potential PET-MAD chose each cell's endings and arrangement. Our DFT code then relaxed all but the semiconductor's middle in r²SCAN (PAW, 480 eV). A barrier joins r²SCAN's Fermi level to the bulk's HSE06 band edges through the electrostatic potential in that middle, with spin–orbit coupling in the valence edge. It and the interface energy are means of the cell's two interfaces. The interface energy is against the bulk semiconductor and the strained contact, whose strain energy is the learned potential's, at the chemical potentials given, which are in the middle of any range that is left free, and against the pure element for any added atoms. That with no reservoir has each cell at the potentials that favour it least, of those that the two crystals allow. A relaxation has settled once its forces are under 0.12 eV/Å and the next step promises under 0.03 eV, or once they are under 0.35 eV/Å and two steps have gained under 0.03 eV.", "check_against_measurements": {"summary": "The calculated electron barriers were compared with 84 published values, for cleanly laid metals and a few silicides on 16 semiconductors, and their difference between two semiconductors under one contact was 0.42 eV off (root mean square), or 0.38 eV without two partly finished cases. Diamond, SiC, GaN and ZnO were then set aside, as their barriers had been 0.6 to 1.2 eV off in separate checks of changing the contact, and on the other eleven it was 0.30 eV off, against 0.58 eV for predicting none, with barriers that were 0.16 eV too low on average, and nearly 0.4 eV on ZnS, ZnTe and CdTe. The difference between two contacts on one III–V crystal was worse than predicting none, and so was that between two nitrides or other such compounds on Si or Ge. On Ge, counting a later comparison, six of the seven contacts that were calculated under 0.35 eV measure 0.49 to 0.60. The ordered alloys, InAs, GaSb, AlSb, AlP, BP, BAs, BeTe, CdSe, the polar faces of CdS, compound contacts on any of these but Si and Ge, hole barriers, interface energies and the effect of changing the face are unchecked.", "properties": {"electron barrier": {"bar": "missed, with an error in a change of 0.42 eV, against a bar of 0.40 and 1.50 for predicting no change, once two partly finished cases are counted", "least_change_taken_as_resolved": "0.45 eV"}}, "failed": {"a barrier's change between two contacts on one III–V crystal": "an error in a change of 0.22 eV, against a bar of 0.40 and 0.17 for predicting no change", "a barrier's change between two nitrides or other such compounds on Si or Ge": "an error in a change of 0.36 eV, against a bar of 0.40 and 0.26 for predicting no change"}}, "notes": ["with one cell, the barrier is that of the arrangement found, and another search could give a different one", "every interface is clean and at 0 K; the search lets the outer 3 to 4 Å of each crystal mix, which for a reactive metal can take up most or all of the contact, as that may be only 11 Å thick", "the search is short and can miss the lowest arrangement, and the barriers have no image lowering or band bending", "the k-mesh is shifted to leave out the zone's centre, so states at a band's very edge aren't sampled; a negative barrier means that the Fermi level lies in the band, and its size is rough", "VASP supplied the band edges' small steps from the k-mesh to the true extrema, and the spin–orbit shift"], "electron_barrier_eV": 1.45, "hole_barrier_eV": 0.51, "hse06_band_gap_eV": 1.96, "interface_energy_J_per_m2": 0.93, "interface_energy_with_no_reservoir_J_per_m2": 1.04, "values_are": "means over the cells", "cells_without_a_result": 0, "barrier_standard_error_eV": 0.14, "barrier_standard_error_is": "from the 0.14 eV by which such a contact's cells usually scatter", "chemical_potentials_against_the_elements_eV": {"Zn": -0.57, "Te": -0.57, "Ni": -0.25, "Sb": -0.25}, "cells": [{"contact_face": "(10-11)", "contact_strains_percent": [3.7, -0.5], "area_angstrom2": 74.8, "formula": "Ni28Sb30Te32Zn33", "electron_barrier_eV": 1.45, "hole_barrier_eV": 0.51, "interface_energy_J_per_m2": 0.93, "rough_electron_barriers_at_the_semiconductors_upper_and_lower_faces_from_the_field_in_its_middle_eV": [1.5, 1.39], "k_mesh": [4, 4, 1], "largest_force_eV_per_angstrom": 0.06, "relaxation_settled": true, "thickest_mixed_layer_angstrom": 0.0, "contact_atoms": 58, "contact_atoms_over_3.6_angstrom_from_the_semiconductors": 43, "structure_from_the_learned_potential": {"lattice_angstrom": [[8.647, 0.0, 0.0], [0.0, 8.647, 0.0], [-0.048, 1.876, 39.279]], "species": ["Sb", "Sb", "Sb", "Ni", "Sb", "Sb", "Ni", "Ni", "Sb", "Ni", "Ni", "Ni", "Ni", "Ni", "Sb", "Sb", "Sb", "Ni", "Sb", "Sb", "Sb", "Ni", "Zn", "Zn", "Te", "Te", "Te", "Te", "Zn", "Zn", "Zn", "Zn", "Te", "Te", "Te", "Te", "Zn", "Zn", "Zn", "Zn", "Te", "Te", "Te", "Te", "Zn", "Zn", "Zn", "Zn", "Te", "Te", "Te", "Te", "Zn", "Zn", "Zn", "Zn", "Te", "Te", "Te", "Te", "Zn", "Zn", "Zn", "Zn", "Te", "Te", "Te", "Te", "Zn", "Zn", "Zn", "Zn", "Te", "Te", "Te", "Te", "Zn", "Zn", "Zn", "Zn", "Te", "Te", "Te", "Te", "Zn", "Zn", "Zn", "Sb", "Sb", "Sb", "Ni", "Ni", "Ni", "Sb", "Sb", "Sb", "Ni", "Ni", "Ni", "Sb", "Sb", "Sb", "Ni", "Ni", "Ni", "Sb", "Sb", "Sb", "Ni", "Ni", "Ni", "Sb", "Sb", "Sb", "Ni", "Ni", "Ni", "Sb", "Sb", "Sb", "Ni", "Ni", "Ni"], "cartesian_positions_angstrom": [[3.708, 5.449, -16.218], [6.597, 2.549, -16.224], [0.816, 8.327, -16.195], [6.344, 5.192, -16.055], [3.181, 2.033, -15.884], [0.294, 4.927, -15.871], [3.471, 8.06, -15.997], [0.565, 2.302, -16.0], [6.074, 7.785, -15.796], [1.942, 6.61, -14.627], [4.88, 3.705, -14.64], [7.727, 0.795, -14.569], [0.418, 5.051, -13.398], [3.249, 2.136, -13.381], [6.523, 5.366, -13.435], [0.644, 2.514, -13.371], [3.606, 8.215, -13.34], [6.142, 7.888, -13.266], [2.994, 4.688, -13.168], [5.8, 1.852, -13.111], [0.081, 7.55, -13.006], [2.16, 6.612, -11.781], [2.287, 2.137, -11.16], [6.467, 2.211, -10.625], [6.512, 8.397, -10.035], [2.113, 4.533, -9.953], [6.48, 4.601, -9.915], [2.184, 8.474, -9.953], [4.387, 8.605, -8.43], [4.317, 4.369, -8.411], [8.632, 8.6, -8.431], [8.602, 4.361, -8.372], [4.322, 6.494, -6.844], [4.318, 2.159, -6.926], [0.002, 6.497, -6.835], [0.003, 2.146, -6.919], [6.486, 2.162, -5.35], [6.486, 6.486, -5.35], [2.162, 2.162, -5.35], [2.162, 6.486, -5.35], [6.486, 4.324, -3.822], [6.486, 8.647, -3.822], [2.162, 4.324, -3.822], [2.162, 8.647, -3.822], [0.0, 0.0, -2.293], [0.0, 4.324, -2.293], [4.324, 0.0, -2.293], [4.324, 4.324, -2.293], [0.0, 2.162, -0.764], [0.0, 6.486, -0.764], [4.324, 2.162, -0.764], [4.324, 6.486, -0.764], [2.162, 6.486, 0.764], [2.162, 2.162, 0.764], [6.486, 6.486, 0.764], [6.486, 2.162, 0.764], [2.162, 8.647, 2.293], [2.162, 4.324, 2.293], [6.486, 8.647, 2.293], [6.486, 4.324, 2.293], [4.324, 4.324, 3.822], [4.324, 0.0, 3.822], [8.647, 4.324, 3.822], [8.647, 0.0, 3.822], [4.324, 6.486, 5.35], [4.324, 2.162, 5.35], [8.647, 6.486, 5.35], [8.647, 2.162, 5.35], [6.484, 2.139, 6.879], [6.481, 6.482, 6.9], [2.163, 2.157, 6.852], [2.164, 6.504, 6.884], [2.161, 4.306, 8.36], [2.174, 0.033, 8.401], [6.468, 4.289, 8.41], [6.465, 0.001, 8.447], [0.011, 4.288, 9.889], [4.29, 4.152, 9.925], [0.014, 0.12, 9.929], [4.299, 0.068, 10.007], [0.135, 6.511, 11.333], [4.241, 6.384, 11.369], [0.078, 2.228, 11.546], [4.108, 2.136, 11.656], [6.525, 6.7, 12.638], [6.422, 2.663, 12.688], [2.173, 6.044, 13.174], [6.962, 4.767, 14.577], [1.195, 2.032, 14.64], [4.039, 7.735, 14.698], [6.597, 7.36, 14.956], [3.755, 1.656, 14.887], [0.934, 4.63, 14.951], [6.343, 1.245, 15.033], [3.462, 4.189, 15.036], [0.476, 7.182, 15.113], [5.109, 5.823, 16.233], [8.03, 3.002, 16.236], [2.208, 0.16, 16.287], [3.892, 1.79, 17.421], [1.01, 4.67, 17.466], [6.766, 7.526, 17.48], [6.502, 1.517, 17.622], [3.605, 4.389, 17.645], [0.75, 7.274, 17.668], [3.386, 7.027, 17.808], [6.265, 4.138, 17.821], [0.482, 1.28, 17.844], [2.132, 2.907, 19.08], [5.002, 8.664, 19.048], [7.889, 5.776, 19.072], [6.653, 1.671, 20.22], [0.905, 7.444, 20.233], [3.789, 4.557, 20.225], [0.634, 1.417, 20.458], [3.521, 7.172, 20.445], [6.393, 4.277, 20.441], [0.36, 4.025, 20.682], [3.257, 1.144, 20.669], [6.132, 6.905, 20.656], [4.908, 2.786, 21.847], [7.782, 8.572, 21.824], [2.02, 5.676, 21.825]]}, "structure_relaxed_in_r2scan": {"lattice_angstrom": [[8.647, 0.0, 0.0], [0.0, 8.647, 0.0], [-0.114, 1.828, 39.344]], "species": ["Sb", "Sb", "Sb", "Ni", "Sb", "Sb", "Ni", "Ni", "Sb", "Ni", "Ni", "Ni", "Ni", "Ni", "Sb", "Sb", "Sb", "Ni", "Sb", "Sb", "Sb", "Ni", "Zn", "Zn", "Te", "Te", "Te", "Te", "Zn", "Zn", "Zn", "Zn", "Te", "Te", "Te", "Te", "Zn", "Zn", "Zn", "Zn", "Te", "Te", "Te", "Te", "Zn", "Zn", "Zn", "Zn", "Te", "Te", "Te", "Te", "Zn", "Zn", "Zn", "Zn", "Te", "Te", "Te", "Te", "Zn", "Zn", "Zn", "Zn", "Te", "Te", "Te", "Te", "Zn", "Zn", "Zn", "Zn", "Te", "Te", "Te", "Te", "Zn", "Zn", "Zn", "Zn", "Te", "Te", "Te", "Te", "Zn", "Zn", "Zn", "Sb", "Sb", "Sb", "Ni", "Ni", "Ni", "Sb", "Sb", "Sb", "Ni", "Ni", "Ni", "Sb", "Sb", "Sb", "Ni", "Ni", "Ni", "Sb", "Sb", "Sb", "Ni", "Ni", "Ni", "Sb", "Sb", "Sb", "Ni", "Ni", "Ni", "Sb", "Sb", "Sb", "Ni", "Ni", "Ni"], "cartesian_positions_angstrom": [[3.699, 5.445, -16.215], [6.613, 2.559, -16.233], [0.834, 8.329, -16.184], [6.355, 5.2, -16.1], [3.196, 2.064, -15.913], [0.322, 4.955, -15.91], [3.485, 8.071, -16.011], [0.58, 2.327, -15.997], [6.101, 7.787, -15.856], [1.943, 6.613, -14.584], [4.867, 3.692, -14.663], [7.731, 0.755, -14.578], [0.4, 5.011, -13.454], [3.233, 2.089, -13.415], [6.487, 5.334, -13.468], [0.61, 2.468, -13.347], [3.604, 8.18, -13.332], [6.121, 7.881, -13.36], [2.994, 4.655, -13.15], [5.793, 1.843, -13.136], [0.05, 7.514, -12.989], [2.167, 6.621, -11.775], [2.331, 2.158, -11.169], [6.462, 2.201, -10.613], [6.525, 8.401, -9.976], [2.095, 4.556, -9.951], [6.467, 4.604, -9.924], [2.194, 8.487, -9.949], [4.39, 8.616, -8.417], [4.311, 4.378, -8.42], [8.643, 8.607, -8.416], [8.583, 4.363, -8.372], [4.321, 6.496, -6.84], [4.311, 2.172, -6.923], [0.004, 6.497, -6.829], [0.01, 2.153, -6.912], [6.486, 2.162, -5.35], [6.486, 6.486, -5.35], [2.162, 2.162, -5.35], [2.162, 6.486, -5.35], [6.486, 4.324, -3.822], [6.486, 8.647, -3.822], [2.162, 4.324, -3.822], [2.162, 8.647, -3.822], [0.0, 0.0, -2.293], [0.0, 4.324, -2.293], [4.324, 0.0, -2.293], [4.324, 4.324, -2.293], [0.0, 2.162, -0.764], [0.0, 6.486, -0.764], [4.324, 2.162, -0.764], [4.324, 6.486, -0.764], [2.162, 6.486, 0.764], [2.162, 2.162, 0.764], [6.486, 6.486, 0.764], [6.486, 2.162, 0.764], [2.162, 8.647, 2.293], [2.162, 4.324, 2.293], [6.486, 8.647, 2.293], [6.486, 4.324, 2.293], [4.324, 4.324, 3.822], [4.324, 0.0, 3.822], [8.647, 4.324, 3.822], [8.647, 0.0, 3.822], [4.324, 6.486, 5.35], [4.324, 2.162, 5.35], [8.647, 6.486, 5.35], [8.647, 2.162, 5.35], [6.485, 2.135, 6.876], [6.48, 6.482, 6.891], [2.163, 2.156, 6.851], [2.164, 6.507, 6.88], [2.158, 4.312, 8.35], [2.173, 0.032, 8.398], [6.47, 4.293, 8.386], [6.462, -0.006, 8.435], [0.001, 4.296, 9.872], [4.3, 4.158, 9.89], [0.003, 0.112, 9.916], [4.304, 0.077, 9.995], [0.116, 6.507, 11.329], [4.235, 6.381, 11.352], [0.104, 2.228, 11.498], [4.133, 2.162, 11.598], [6.5, 6.718, 12.651], [6.456, 2.619, 12.631], [2.173, 6.049, 13.163], [6.99, 4.798, 14.596], [1.245, 2.043, 14.697], [4.069, 7.764, 14.713], [6.643, 7.417, 14.99], [3.81, 1.684, 15.007], [0.967, 4.666, 15.005], [6.396, 1.308, 15.033], [3.532, 4.226, 15.001], [0.526, 7.257, 15.087], [5.122, 5.852, 16.224], [8.049, 3.005, 16.237], [2.233, 0.186, 16.316], [3.874, 1.79, 17.498], [0.981, 4.65, 17.51], [6.755, 7.517, 17.507], [6.486, 1.515, 17.658], [3.575, 4.398, 17.644], [0.74, 7.25, 17.667], [3.386, 7.033, 17.813], [6.26, 4.139, 17.812], [0.483, 1.277, 17.853], [2.109, 2.893, 19.14], [4.987, 8.649, 19.084], [7.859, 5.761, 19.096], [6.617, 1.647, 20.254], [0.871, 7.41, 20.233], [3.761, 4.536, 20.244], [0.615, 1.395, 20.502], [3.497, 7.164, 20.476], [6.376, 4.255, 20.463], [0.341, 4.02, 20.732], [3.244, 1.131, 20.725], [6.117, 6.893, 20.691], [4.874, 2.769, 21.889], [7.76, 8.552, 21.833], [1.992, 5.658, 21.84]]}}], "notes_on_the_results": {"notes": ["the search could add or remove atoms at the chemical potentials given, as if from a reservoir, and the interface energy includes what that gained; had the two crystals been their only source, with pure elements left over, the same cells would give 1.04 J/m², or less if those elements reacted in turn", "the calculated gap is 0.2 to 0.4 eV narrower than the measured one"]}, "run_times": ["structure search with the learned potential PET-MAD (123 atoms): 778 s on 16 vCPUs (AMD EPYC).", "r²SCAN relaxation in our DFT code (123 atoms): 270 s on 16 vCPUs (Intel Xeon).", "r²SCAN single point in our DFT code (123 atoms): 4,025 s on 16 vCPUs (Intel Xeon)."]}